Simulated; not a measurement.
{"formula": "ZnGa6Sn2", "space_group": "C2/m", "property": "plasma frequency and Fermi velocity", "method": {"name": "r²SCAN", "program": "The DFT code and BoltzTraP2 26.3.1", "known_error": "In our tests on 28 metals, its plasma frequencies missed the measured ones by 13% in the median and were mostly too high, most of all in the magnets Fe and FeSn, at 1.7 and 2.6 times the measured."}, "notes": ["BoltzTraP2 interpolated the bands from 6518 irreducible k-points. The sums over the Fermi surface are at 300 K, without spin–orbit coupling. The plasma frequency is Drude's, unscreened. All electrons are taken to have one mean free path λ, which isn't calculated. Correlations that make electrons heavier are left out.", "The remaining notes are on the crystal's structure and ground state.", "r²SCAN puts grey tin, the reference for Sn, about 0.1 eV per atom too far below white tin, the metal (against the real difference in Mehl et al., arXiv:2010.07168). So a metal's formation energy can be about 0.1 eV too high for each Sn atom, as our fit to measured intermetallics also finds, with a wide scatter. That changes its energy above the hull only where elemental Sn is a competing phase."], "values": {"plasma_frequency_eV": 6.74, "rms_fermi_velocity_1e5_m_per_s": 10.1, "resistivity_times_mean_free_path_1e-16_ohm_m2": 11.6, "lowest_plasma_frequency_eV": 6.04, "highest_plasma_frequency_eV": 7.09, "resistivity_times_mean_free_path_along_best_axis_1e-16_ohm_m2": 10.3, "resistivity_times_mean_free_path_along_worst_axis_1e-16_ohm_m2": 14.7}, "structure": {"cell": {"a": 13.092, "b": 6.931, "c": 4.369, "beta": 100.09}, "sites": [["Zn", "2a", 0, 0, 0], ["Ga", "4h", 0, 0.215, 0.5], ["Ga", "8j", 0.1585, 0.2237, 0.094], ["Sn", "4i", 0.3367, 0, 0.4227]], "relaxed_in": "r²SCAN", "starting_structure": "a calculated one from the Alexandria database"}, "ground_state": {"method": "r²SCAN", "program": "dft", "energy_above_hull_meV_per_atom": 136, "magnetic_order": "none"}, "notes_on_the_results": {"notes": ["The plasma frequency is 7.09 eV along b, 7.05 at 35° from [101] and 6.04 at 19° from [10−1], with a root mean square of 6.74. On their own k-mesh, these sums have 0.37 states per eV and atom at the Fermi level.", "The resistivity times λ is 10.3 × 10⁻¹⁶ Ω m² along b, 10.6 at 32° from [101] and 14.7 at 21° from [10−1], with a harmonic mean of 11.6."]}, "run_times": {"this_property": ["r²SCAN single point with band energies, 11 runs (9 atoms, 224 k-points): from 8 s (bands at 119 k-points) to 1.8 min (bands at 2,307 k-points) on 16 vCPUs, summing to 6.1 min.", "BoltzTraP2, band interpolation and Boltzmann transport, 4 runs (9 atoms): from 9 s (6 bands, 119 irreducible k-points) to 36 s (7 bands, 2,307 irreducible k-points) on 4 vCPUs (AMD EPYC), summing to 78 s.", "BoltzTraP2, band interpolation and Boltzmann transport (9 atoms, 7 bands, 6,518 irreducible k-points): 2.8 min on 32 vCPUs (AMD EPYC).", "Together these used 3.2 vCPU-hours."]}}